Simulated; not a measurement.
{"formula": "Sr2Mn2O5", "space_group": "P4/mmm", "property": "relaxed structure and formation energy", "method": {"name": "r²SCAN+U (U = 1.7 eV on Mn)", "program": "dft", "known_error": "On oxides and halides with a U in our tests, it missed measured formation enthalpies by 0.03 eV per atom and volumes by 1% on average. Its competing phases and elements may have used any of our builds. Put on one zero, their energies agreed within 0.13 meV per atom in nine of ten, but about one magnetic run in fifty ended in another state."}, "notes": ["A learned potential took the relaxation's first steps, and DFT finished it. No distortion of lower symmetry was looked for, except any that an order of spins or orbitals brings, so the crystal may be unstable against one.", "The hull is built from a list of measured and predicted phases of these elements, in the same method. Most of those were relaxed by a learned potential and then loosely by DFT, which in a few left the potential's cell as it was.", "The energies of the metals with a U, and of O₂, F₂ and Cl₂, each have a shift that is fitted to measured formation enthalpies.", "A label such as Mn1 counts that element's sites, in the structure's order.", "The formation energy is relative to fcc Sr (ferromagnetic in r²SCAN, unlike the real metal; the moments lower that metal by about 8 meV per Sr atom), Mn's fitted energy and O₂'s fitted energy.", "The relaxed crystal is itself among the listed phases, one from the Materials Project.", "r²SCAN+U can choose the wrong magnetic order, or give one to a crystal that really has none."], "caution": "Some of these results are doubtful; see the notes after them.", "values": {"formation_energy_eV_per_atom": -2.543, "energy_above_hull_meV_per_atom": 68, "band_gap_eV": 0.0, "states_at_fermi_level_per_eV_per_atom": 0.02, "unenhanced_sommerfeld_coefficient_mJ_per_K2_per_mol_of_atoms": 0.06, "density_g_per_cm3": 5.25, "volume_Å3_per_atom": 12.83, "magnetic_order": "antiferromagnetic", "kind_of_order_is_decided_in_this_method": true, "net_moment_μB_per_formula_unit": 0.0, "dimensions_of_bonding": 3, "is_polar": false, "nearest_neighbours_Å": {"Mn–O": 1.82, "Sr–O": 2.7}, "neighbours": {"Sr": "10 O (8 at 2.70 and 2 at 2.82 Å)", "Mn1": "6 O (2 at 1.82 and 4 at 2.10 Å, the nearest two 180° apart) [MnO₆ octahedron, uneven bonds]", "Mn2": "4 O at 1.88 Å [MnO₄ square]", "O1": "2 Mn at 1.82 Å (180° apart) and 4 Sr at 2.82 Å", "O2": "2 Mn at 1.88 and 2.10 Å (180° apart) and 4 Sr at 2.70 Å"}, "shortest_distances_of_other_pairs_Å": {"Sr–Mn": 3.35, "Sr–Sr": 3.63, "Mn–Mn": 3.63}, "lowest_mixture_of_other_formulas": [{"formula": "Sr5Mn5O13", "space_group": "P4/m", "share_of_atoms": 0.639, "formation_energy_eV_per_atom": -2.593, "structure_is_from": "the Materials Project"}, {"formula": "Sr3Mn2O6", "space_group": "R-3c", "share_of_atoms": 0.306, "formation_energy_eV_per_atom": -2.7, "structure_is_by_analogy": true}, {"formula": "MnO", "space_group": "Fm-3m", "share_of_atoms": 0.056, "formation_energy_eV_per_atom": -1.97, "structure_is_from": "the Materials Project"}], "energy_above_that_mixture_meV_per_atom": 48}, "measured": ["Measured on Sr2Mn2O5 (Pbam): volume 12.58 Å³/atom (diffraction)."], "structure": {"cell": {"a": 5.637, "c": 3.635}, "sites": [["Sr", "2e", 0, 0.5, 0.5], ["Mn", "1a", 0, 0, 0], ["Mn", "1c", 0.5, 0.5, 0], ["O", "1b", 0, 0, 0.5], ["O", "4j", 0.264, 0.264, 0]], "relaxed_in": "r²SCAN+U (U = 1.7 eV on Mn)", "before_relaxation": {"source": "a calculated one from the Materials Project", "space_group": "P4/mmm", "cell": {"a": 5.716, "c": 3.688}, "sites": [["Sr", "2e", 0, 0.5, 0.5], ["Mn", "1a", 0, 0, 0], ["Mn", "1c", 0.5, 0.5, 0], ["O", "1b", 0, 0, 0.5], ["O", "4j", 0.2638, 0.2638, 0]]}}, "notes_on_the_results": {"notes": ["The states at the Fermi level are averaged over about 0.1 eV. Its bands overlap so little that this average may be what gives it most of them, so they and the Sommerfeld coefficient are only rough.", "Through its 10 O, Sr shares faces with 6 Sr and 4 Mn, edges with 4 Mn, and corners with 10 Sr. Through its 6 O, Mn1 shares faces with 8 Sr, and corners with 6 Mn (Mn–O–Mn 180°). Through its 4 O, Mn2 shares edges with 8 Sr, and corners with 4 Mn (Mn–O–Mn 180°).", "The crystal lies 68 meV per atom above another structure of this formula, a measured one (COD 1001352) in space group Pbam. That structure has a formation energy of −2.611 eV per atom and 12.6 Å³ per atom, and is listed with 18 atoms in its primitive cell. On its own mesh of k-points, that structure's gap is 2.0 eV in r²SCAN+U (a full calculation may find another magnetic order, and a gap that differs by about 1 eV).", "Occupations of the d shells' natural orbitals, out of 1 for each spin, with U = 1.7 eV on Mn: Mn1, majority 1.00, 0.99 × 2, 0.95, 0.41 and minority 0.24, 0.15, 0.13 × 2, 0.07; Mn2, majority 1.00 × 2, 0.99, 0.92, 0.53 and minority 0.28, 0.13, 0.12 × 2, 0.06.", "The electrons with a U may settle in several states, and this is the lowest that a search found in this cell.", "It has no gap, as the valence and conduction bands overlap, by at least 0.04 eV.", "The crystal comes out as a metal with its U, which suits insulators: a U favours moments, and an order of charges or orbitals that would open a gap can be missed."]}, "run_times": {"relaxation_and_ground_state": ["The learned potential PET-OMat, first guess at the structure, which DFT may not use (9 atoms): 11 s on 4 vCPUs (AMD EPYC).", "r²SCAN+U single point, 15 runs (spin-polarised): from 7 s (9 atoms, 144 k-points, light settings) to 36 s (9 atoms, 784 k-points) on 4 vCPUs (Intel Xeon), summing to 4.6 min.", "r²SCAN+U single point (18 atoms, 245 k-points, spin-polarised): 27 s on 16 vCPUs (Intel Xeon).", "r²SCAN+U search for the lowest filling of the orbitals, 2 runs (spin-polarised, light settings): 12 s (18 atoms, 18 k-points) and 17 s (9 atoms, 36 k-points) on 4 vCPUs (Intel Xeon).", "r²SCAN+U relaxation, 3 runs (spin-polarised): from 17 s (18 atoms, 72 k-points, 6 steps) to 27 s (18 atoms, 245 k-points, 5 steps) on 16 vCPUs (Intel Xeon), summing to 65 s.", "r²SCAN+U single point with band energies, 3 runs (18 atoms, 245 k-points, spin-polarised): from 24 s (bands at 15 k-points) to 57 s (bands at 318 k-points) on 16 vCPUs (Intel Xeon), summing to 2.0 min.", "Together these used 78 vCPU-minutes."]}}